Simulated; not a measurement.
{"formula": "La8RuIr5", "space_group": "I-4", "property": "relaxed structure and formation energy", "method": {"name": "r²SCAN", "program": "our DFT code", "known_error": "On alloys and other crystals with few anions or none in our tests, it missed measured formation enthalpies by 0.05 eV per atom and volumes by 1.5% on average. Its competing phases and elements may have used any of our builds. Put on one zero, their energies agreed within 0.13 meV per atom in nine of ten, but about one magnetic run in fifty ended in another state."}, "notes": ["A learned potential took the relaxation's first steps, and DFT finished it. No distortion of lower symmetry was looked for, except any that an order of spins or orbitals brings, so the crystal may be unstable against one.", "The values with spin–orbit coupling rest on a further run, with no atom moved. All the others leave it out. In our tests on six compounds, our DFT code and VASP differed by 0.01 eV per atom on average in the coupling's effect on the formation energy.", "The hull is built from a list of measured and predicted phases of these elements, in the same method. Most of those were relaxed by a learned potential and then loosely by DFT, which in a few left the potential's cell as it was.", "In our tests the cohesive energies of 22 transition metals missed by 0.4 eV per atom on average, and a compound carries its elements' errors in proportion.", "The states at the Fermi level are averaged over about 0.1 eV.", "A label such as La1 counts that element's sites, in the structure's order.", "The formation energy is relative to double hcp La, hcp Ru and fcc Ir.", "Our list of phases has no other structure of this formula, so none was compared."], "structure": {"cell": {"a": 8.949, "c": 9.025}, "sites": [["La", "8g", 0.0534, 0.3032, 0.9347], ["La", "8g", 0.0596, 0.1935, 0.3208], ["Ru", "2a", 0, 0, 0], ["Ir", "2c", 0, 0.5, 0.25], ["Ir", "8g", 0.1232, 0.2476, 0.6275]], "relaxed_in": "r²SCAN", "before_relaxation": {"source": "a calculated one from the Alexandria database", "space_group": "I-4", "cell": {"a": 8.964, "c": 9.022}, "sites": [["La", "8g", 0.0562, 0.3062, 0.9366], ["La", "8g", 0.0618, 0.191, 0.3178], ["Ru", "2a", 0, 0, 0], ["Ir", "2c", 0, 0.5, 0.25], ["Ir", "8g", 0.124, 0.2477, 0.6272]]}}, "values": {"formation_energy_eV_per_atom": -0.658, "energy_above_hull_meV_per_atom": 24, "cohesive_energy_eV_per_atom": 5.9, "band_gap_eV": 0.0, "states_at_fermi_level_per_eV_per_atom": 0.6, "unenhanced_sommerfeld_coefficient_mJ_per_K2_per_mol_of_atoms": 1.42, "density_g_per_cm3": 9.99, "volume_Å3_per_atom": 25.81, "magnetic_order": "none", "formation_energy_with_spin_orbit_eV_per_atom": -0.619, "band_gap_with_spin_orbit_eV": 0.0, "states_at_fermi_level_with_spin_orbit_per_eV_per_atom": 0.6, "dimensions_of_bonding": 3, "is_polar": false, "nearest_neighbours_Å": {"La–Ru": 2.82, "La–Ir": 2.86}, "neighbours": {"La1": "1 Ru at 2.82 Å, 5 Ir (2 at 2.87 to 2.89 and 3 at 3.38 to 3.42 Å) and 5 La at 3.61 to 3.91 Å", "La2": "5 Ir (3 at 2.86 to 2.87 and 2 at 3.33 to 3.37 Å), 1 Ru at 3.42 Å and 5 La at 3.61 to 3.91 Å", "Ru": "8 La (4 at 2.82 and 4 at 3.42 Å)", "Ir1": "8 La (4 at 2.87 and 4 at 3.38 Å)", "Ir2": "8 La (4 at 2.86 to 2.89 and 4 at 3.33 to 3.42 Å)"}, "lowest_mixture_of_other_formulas": [{"formula": "La5Ir3", "space_group": "P4/ncc", "share_of_atoms": 0.762, "formation_energy_eV_per_atom": -0.729, "structure_is_from": "the Materials Project"}, {"formula": "La4Ir3", "space_group": "I-43d", "share_of_atoms": 0.167, "formation_energy_eV_per_atom": -0.76, "structure_is_by_analogy": true}, {"formula": "Ru", "share_of_atoms": 0.071}], "energy_above_that_mixture_meV_per_atom": 24}, "notes_on_the_results": {"notes": ["The relaxed crystal is itself among the listed phases, one from Alexandria.", "No lower state came from starting with parallel spins."]}, "run_times": {"relaxation_and_ground_state": ["The learned potential PET-MAD, first guess at the structure, which DFT may not use (14 atoms): 12 s on 4 vCPUs (AMD EPYC).", "Our DFT code, r²SCAN single point, 2 runs (14 atoms): 17 s (96 k-points, light settings) and 21 s (3×3×3 k-mesh, spin-polarised) on 4 vCPUs (AMD EPYC).", "Our DFT code, r²SCAN single point, 3 runs (14 atoms): from 14 s (96 k-points, spin-polarised, light settings) to 23 s (256 k-points) on 16 vCPUs (AMD EPYC), summing to 56 s.", "Our DFT code, r²SCAN relaxation (14 atoms, 108 k-points, 5 steps): 19 s on 16 vCPUs (AMD EPYC).", "Our DFT code, r²SCAN single point with band energies (14 atoms, 5×5×5 k-mesh, bands at 87 k-points): 31 s on 16 vCPUs (AMD EPYC).", "Our DFT code, r²SCAN single point with density of states (14 atoms, 4×4×4 k-mesh, 8×8×8 k-mesh for the density of states): 23 s on 16 vCPUs (AMD EPYC).", "Our DFT code, r²SCAN+SOC single point with density of states (14 atoms, 4×4×4 k-mesh, 8×8×8 k-mesh for the density of states): 86 s on 16 vCPUs (AMD EPYC).", "Together these used 61 vCPU-minutes."]}}